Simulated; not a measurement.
{"formula": "Bi3CuO6", "space_group": "P2/m", "property": "phonon spectrum", "method": {"name": "harmonic phonons by finite displacements in r²SCAN", "program": "Our DFT code for the forces and phonopy 4.13 for the interpolation, with our own scripts for the force constants and sums", "known_error": "In our tests of r²SCAN, 11 of 136 crystals with a measured structure had an imaginary mode, and in 7 crystals whose lowest mode was at 20i to 73i cm⁻¹, VASP's lay within 9 cm⁻¹ of it."}, "notes": ["The force constants are from frozen waves at 8 distinct wavevectors, on a superlattice that is at least 7 Å across.", "The LO–TO splitting is from Born charges and ε∞ found by perturbation theory in our DFT code with r²SCAN.", "The optical frequencies at Γ are without the shift of the longitudinal modes.", "The zone's boundary is listed only where a wave doubles the cell.", "The dispersion's lines are in the reciprocal axes of the conventional cell, and run from Γ up to the wave that doubles the primitive cell. A point with * is interpolated, which is least sure for the lowest branches, and can make a real mode imaginary. At ζ = 0 the longitudinal modes have their shift for that direction. On a superlattice under 10 Å across, a low mode with * can be off by half or more, as one was in our test of HfVGe.", "A negative frequency is an imaginary one.", "Wavevectors q are in the reciprocal axes of the conventional cell.", "The vibrations are calculated without spin–orbit coupling, which can shift them with such heavy atoms.", "The remaining notes are on the crystal's structure and ground state.", "r²SCAN binds monovalent Cu in oxides too weakly against divalent Cu and the metal, by about 0.1 eV for each Cu atom in our test against measurement. So it makes Cu₂O unstable against CuO and Cu, though the real one is stable.", "r²SCAN puts Cu's and Ag's filled d levels too high, so such a compound's gap is typically 0.8 to 1.5 eV too narrow, and can close."], "caution": "Some of these results are doubtful; see the notes after them.", "structure": {"cell": {"a": 3.979, "b": 5.561, "c": 6.758, "beta": 102.42}, "sites": [["Bi", "1a", 0, 0, 0], ["Bi", "2n", 0.3716, 0.5, 0.7267], ["Cu", "1c", 0, 0, 0.5], ["O", "2j", 0.5, 0.2643, 0], ["O", "4o", 0.0799, 0.233, 0.3221]], "relaxed_in": "r²SCAN", "starting_structure": "a calculated one, made by putting other elements into a structure from the Materials Project or the Crystallography Open Database and relaxing it with the learned potential PET-OMat"}, "values": {"has_imaginary_modes": true, "most_imaginary_frequency_cm-1": -112, "most_imaginary_at": "q = (1/2, 0, 0)", "highest_frequency_cm-1": 619, "optical_frequencies_at_gamma_cm-1": [14, 82, 84, 88, 89, 107, 125, 143, 160, 184, 215, 236, 238, 259, 291, 294, 345, 382, 395, 398, 432, 449, 471, 531, 537, 577, 598], "highest_longitudinal_frequency_at_gamma_cm-1": 616, "frequencies_at_zone_boundary_cm-1": {"q = (1/2, 0, 0)": [-112, 45, 54, 70, 83, 84, 107, 108, 121, 128, 154, 167, 169, 187, 249, 252, 266, 321, 324, 329, 349, 401, 414, 455, 465, 477, 501, 544, 547, 559], "q = (1/2, 0, 1/2)": [-109, 55, 58, 62, 71, 83, 110, 125, 140, 141, 146, 147, 157, 162, 232, 244, 282, 300, 319, 354, 396, 398, 402, 442, 463, 472, 495, 542, 553, 574], "q = (0, 1/2, 0)": [-98, 25, 50, 51, 63, 84, 98, 101, 113, 123, 167, 173, 175, 188, 271, 284, 305, 308, 331, 368, 389, 402, 416, 428, 455, 503, 527, 539, 552, 608], "q = (0, 1/2, 1/2)": [-87, 34, 64, 68, 68, 82, 92, 97, 148, 162, 163, 184, 184, 201, 250, 255, 257, 329, 339, 376, 402, 412, 421, 436, 449, 464, 519, 552, 559, 612], "q = (0, 0, 1/2)": [24, 27, 35, 62, 70, 82, 96, 103, 120, 137, 148, 159, 196, 207, 234, 238, 261, 303, 311, 349, 366, 379, 437, 443, 458, 526, 538, 542, 574, 619], "q = (1/2, 1/2, 0)": [43, 58, 66, 74, 80, 82, 86, 100, 107, 121, 144, 151, 224, 224, 246, 256, 261, 316, 337, 359, 361, 387, 402, 470, 472, 478, 479, 544, 549, 550], "q = (1/2, 1/2, 1/2)": [48, 56, 67, 79, 88, 91, 109, 110, 110, 138, 138, 154, 160, 211, 214, 264, 289, 300, 301, 366, 366, 409, 426, 443, 472, 474, 480, 546, 552, 565]}, "dispersion_cm-1": {"(ζ, 0, 0)": {"ζ = 0": [0, 0, 0, 39, 84, 88, 88, 89, 107, 143, 160, 163, 184, 236, 238, 254, 259, 294, 326, 345, 395, 398, 417, 432, 458, 471, 531, 537, 577, 598], "ζ = 1/4*": [38, 40, 49, 55, 70, 82, 92, 103, 117, 143, 156, 160, 178, 218, 253, 255, 272, 288, 314, 330, 372, 408, 422, 434, 473, 475, 511, 538, 558, 579], "ζ = 1/2": [-112, 45, 54, 70, 83, 84, 107, 108, 121, 128, 154, 167, 169, 187, 249, 252, 266, 321, 324, 329, 349, 401, 414, 455, 465, 477, 501, 544, 547, 559]}, "(0, ζ, 0)": {"ζ = 0": [0, 0, 0, 14, 82, 84, 88, 89, 125, 135, 147, 160, 184, 215, 236, 259, 284, 291, 336, 345, 382, 398, 414, 432, 449, 471, 537, 577, 585, 598], "ζ = 1/4*": [-56, 23, 28, 65, 72, 76, 86, 97, 125, 126, 152, 166, 175, 198, 258, 271, 303, 303, 329, 362, 389, 391, 401, 433, 450, 493, 525, 561, 578, 600], "ζ = 1/2": [-98, 25, 50, 51, 63, 84, 98, 101, 113, 123, 167, 173, 175, 188, 271, 284, 305, 308, 331, 368, 389, 402, 416, 428, 455, 503, 527, 539, 552, 608]}, "(0, 0, ζ)": {"ζ = 0": [0, 0, 0, 18, 84, 84, 88, 107, 108, 143, 160, 179, 184, 222, 236, 238, 259, 294, 344, 345, 383, 395, 398, 432, 471, 530, 531, 537, 577, 616], "ζ = 1/4*": [18, 20, 26, 54, 73, 77, 91, 107, 116, 145, 150, 173, 186, 216, 229, 244, 260, 291, 333, 346, 375, 380, 426, 435, 466, 527, 536, 538, 575, 618], "ζ = 1/2": [24, 27, 35, 62, 70, 82, 96, 103, 120, 137, 148, 159, 196, 207, 234, 238, 261, 303, 311, 349, 366, 379, 437, 443, 458, 526, 538, 542, 574, 619]}}, "density_of_states": {"bin_width_cm-1": 40, "percent_of_modes": [2, 12, 11, 11, 6, 3, 7, 7, 4, 6, 6, 7, 4, 6, 4, 1], "percent_imaginary": 1.2}, "mean_frequency_cm-1": null, "zero_point_energy_meV_per_atom": null, "vibrational_entropy_J_per_K_mol_atoms": null, "isochoric_heat_capacity_J_per_K_mol_atoms": null}, "ground_state": {"method": "r²SCAN", "program": "our DFT code", "energy_above_hull_meV_per_atom": 56, "magnetic_order": "none"}, "notes_on_the_results": {"notes": ["There are imaginary modes at 4 of the 8 wavevectors that were calculated. The lowest calculated mode is 112i cm⁻¹ at q = (1/2, 0, 0). It has 68% of its kinetic energy on O and 26% on Bi. O moves furthest. So the crystal would distort at 0 K, unless zero-point motion prevents it. Heat can make such a structure stable, which harmonic phonons can't show.", "The sums over the modes don't count as values, since they need every mode to be real. With every imaginary mode, which is 1.2% of all, taken as a real one of the same size, the sums over the zone give a mean frequency of 269 cm⁻¹, a zero-point energy of 50.0 meV per atom, and at 298 K an entropy of 27.5 and a heat capacity of 21.0 J/(K·mol of atoms).", "The remaining notes are on the crystal's structure and ground state.", "The crystal's relaxation began in space group P-1 with 10 atoms in the primitive cell, and ended within 0.03 Å of the higher symmetry of space group P2/m."]}, "run_times": {"this_property": ["Our DFT code, r²SCAN single point (10 atoms, 384 k-points): 19 s on 4 vCPUs (AMD EPYC).", "Our DFT code, r²SCAN single point, 86 runs: from 14 s (10 atoms, 384 k-points) to 57 s (20 atoms, 192 k-points) on 16 vCPUs (AMD EPYC), summing to 45 min.", "Our DFT code, r²SCAN DFPT permittivity and Born charges with their ground state (10 atoms, 300 k-points, 1,200-point k-mesh for the field's response in a reduced basis, 1,920-point k-mesh for the sum of the electric susceptibility): 7.6 min on 16 vCPUs (AMD EPYC).", "phonopy, phonon spectrum and thermal properties from given force constants (10 atoms): 4 s on 4 vCPUs (Intel Xeon).", "phonopy, phonon density of states from given force constants (10 atoms): 2 s on 4 vCPUs (Intel Xeon).", "phonopy, phonon dispersion from given force constants (10 atoms): 1 s on 4 vCPUs (Intel Xeon).", "Together these used 14 vCPU-hours."]}}